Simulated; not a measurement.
{"formula": "MgV4O8", "space_group": "Pm", "property": "dielectric response", "method": {"name": "r²SCAN+U (U = 1 eV on V) finite displacements for the vibrations and the Born charges, by forces and Berry phases, and HSE06 perturbation theory for the electronic permittivity, at 0 K, in its magnetic order", "program": "dft", "known_error": "In our tests of this method on magnetic insulators in which HSE06 gave a value, most of them with a U, the electronic permittivity was typically 5% from the measured one (12 crystals, whose mean errors reached 10%), and the static one typically 7% (15, many measured at room temperature, whose mean errors reached 21%)."}, "notes": ["Perturbation theory here doesn't take r²SCAN with spin, so the electronic permittivity is HSE06's, on the same structure.", "The indices and the reflectance, at normal incidence, hold well below the gap and above the vibrations, and the polarisability is by Clausius and Mossotti's relation. A single permittivity is a mean over directions, and the single index and the reflectance follow from the mean electronic permittivity. The principal indices are listed lowest first, and the birefringence is their spread.", "Tensors have x along a and y in the plane of a and b, and a Born tensor is that of the atom at its site's listed position, with a row for each direction of the field. An element's sites are numbered in the structure's order.", "The listed frequencies are harmonic, at Γ and transverse, with each degenerate set given once. Stability away from Γ wasn't calculated.", "The static permittivity is for a cell that keeps its shape, so it leaves out any part from a piezoelectric strain.", "The remaining notes are on the crystal's structure and ground state.", "In our tests on oxides, the gap in r²SCAN with a U missed measured ones by 0.5 eV on average, and was about as often too wide as too narrow.", "r²SCAN+U can choose the wrong magnetic order, or give one to a crystal that really has none."], "caution": "Some of these results are doubtful; see the notes after them.", "structure": {"cell": {"a": 5.079, "b": 3.005, "c": 9.021, "beta": 89.36}, "sites": [["Mg", "1a", 0, 0, 0], ["V", "1a", 0.0001, 0, 0.3075], ["V", "1a", 0.6039, 0, 0.7773], ["V", "1b", 0.1146, 0.5, 0.5756], ["V", "1b", 0.5065, 0.5, 0.08], ["O", "1a", 0.2525, 0, 0.4465], ["O", "1a", 0.3714, 0, 0.9533], ["O", "1a", 0.71, 0, 0.1727], ["O", "1a", 0.9385, 0, 0.6717], ["O", "1b", 0.1506, 0.5, 0.1717], ["O", "1b", 0.4157, 0.5, 0.6862], ["O", "1b", 0.7829, 0.5, 0.9134], ["O", "1b", 0.8606, 0.5, 0.4178]], "relaxed_in": "r²SCAN+U (U = 1 eV on V)", "starting_structure": "a calculated one from the Materials Project"}, "values": {"static_permittivity": 26.6, "electronic_permittivity": 5.79, "ionic_permittivity": 20.8, "refractive_index": 2.41, "principal_refractive_indices": [2.167, 2.412, 2.617], "birefringence": 0.449, "reflectance_below_the_gap": 0.17, "electronic_polarisability_Å3_per_formula_unit": 20.2, "static_permittivity_tensor": [[13.7, 0, 6.8], [0, 40.6, 0], [6.8, 0, 25.3]], "electronic_permittivity_tensor": [[5.63, 0, 1.07], [0, 5.82, 0], [1.07, 0, 5.91]], "born_charges_e": [{"site": "Mg", "mean": 2.35, "tensor": [[2.45, 0, 0.48], [0, 2.02, 0], [0.25, 0, 2.59]]}, {"site": "V1", "mean": 5.2, "tensor": [[4.2, 0, 1.76], [0, 5.8, 0], [1.95, 0, 5.6]]}, {"site": "V2", "mean": 4.16, "tensor": [[3.88, 0, -0.17], [0, 4.16, 0], [-0.74, 0, 4.44]]}, {"site": "V3", "mean": 4.4, "tensor": [[3.47, 0, 1.11], [0, 5.19, 0], [1.36, 0, 4.55]]}, {"site": "V4", "mean": 3.76, "tensor": [[3.62, 0, 0.16], [0, 3.89, 0], [-0.28, 0, 3.76]]}, {"site": "O1", "mean": -2.57, "tensor": [[-1.86, 0, -1.34], [0, -2.57, 0], [-1.23, 0, -3.28]]}, {"site": "O2", "mean": -2.66, "tensor": [[-2.06, 0, -1.01], [0, -1.85, 0], [0.59, 0, -4.06]]}, {"site": "O3", "mean": -2.35, "tensor": [[-1.77, 0, -1.21], [0, -3.06, 0], [-0.65, 0, -2.21]]}, {"site": "O4", "mean": -2.51, "tensor": [[-3.0, 0, 1.77], [0, -2.99, 0], [0.67, 0, -1.54]]}, {"site": "O5", "mean": -2.69, "tensor": [[-3.25, 0, 0.98], [0, -2.59, 0], [0.35, 0, -2.24]]}, {"site": "O6", "mean": -2.03, "tensor": [[-1.96, 0, -0.47], [0, -2.84, 0], [-0.91, 0, -1.31]]}, {"site": "O7", "mean": -2.51, "tensor": [[-2.27, 0, -1.0], [0, -1.89, 0], [-0.39, 0, -3.37]]}, {"site": "O8", "mean": -2.55, "tensor": [[-1.46, 0, -1.07], [0, -3.26, 0], [-0.97, 0, -2.94]]}], "infrared_active_frequencies_cm-1": [88, 94, 146, 187, 201, 217, 217, 227, 241, 263, 272, 317, 327, 327, 346, 363, 400, 403, 411, 441, 447, 461, 471, 473, 477, 504, 505, 512, 514, 558, 571, 589, 618, 622, 667, 712], "permittivity_that_each_adds": [0.27, 2.9, 0.08, 0.08, 0.0, 0.23, 1.2, 1.72, 5.89, 0.01, 0.33, 0.66, 1.03, 0.78, 0.94, 0.99, 0.06, 0.06, 0.01, 0.2, 0.82, 0.1, 0.49, 0.36, 0.35, 0.0, 0.11, 0.55, 0.04, 0.0, 0.15, 0.02, 0.03, 0.06, 0.14, 0.12], "other_optical_frequencies_cm-1": [], "highest_polar_longitudinal_frequency_cm-1": 797}, "ground_state": {"method": "r²SCAN+U", "program": "dft", "energy_above_hull_meV_per_atom": 81, "magnetic_order": "ferromagnetic"}, "notes_on_the_results": {"notes": ["Of the 20.8 that the ions add to the mean permittivity, 5.89 comes from the vibration at 241 cm⁻¹ (kinetic energy 74% O and 26% V), 2.90 from that at 94 cm⁻¹ (71% V, 15% O and 13% Mg) and 1.72 from that at 227 cm⁻¹ (42% V, 36% Mg and 23% O). The lowest vibration that adds 0.1 or more is at 88 cm⁻¹ (68% V and 29% O), and adds 0.27. The polar vibrations' mean frequency, weighted by what each adds and taken over inverse squares, is 188 cm⁻¹.", "The lowest optical vibration's kinetic energy is 68% V and 29% O, and the highest one's 79% O and 19% V.", "Where the gap without exact exchange is narrow or closed, as it is here, HSE06's electronic permittivity can be far off.", "For comparison, the crystal was relaxed again and calculated wholly in PBEsol, with a U of 2.4 eV on V. Its volume there is 0.4% smaller. Its gap on the k-mesh is then 0.39 eV. That gives a mean electronic permittivity of 9.73 and a static one of 27.4, with the lowest vibration at 87 cm⁻¹. That relaxation, and any run in PBEsol with phonons or Berry phases, count in this record's times, but not in its values.", "The remaining notes are on the crystal's structure and ground state.", "Another structure of this formula, one from the Materials Project in space group C2/m, lies 14 meV per atom below the crystal."]}, "run_times": {"this_property": ["r²SCAN+U finite-difference Γ-point phonons with their ground state (13 atoms, 270 k-points, spin-polarised): 17 min on 16 vCPUs (AMD EPYC).", "r²SCAN+U single point with Berry-phase polarisation, 53 runs (13 atoms, 384 k-points, spin-polarised): 23 to 61 s each on 16 vCPUs (AMD EPYC), summing to 34 min.", "HSE06 single point (13 atoms, 60 k-points, spin-polarised): 7.7 min on 16 vCPUs (AMD EPYC).", "HSE06 DFPT permittivity and Born charges with their ground state (13 atoms, 60 k-points, further k-points of its own for the field's response, spin-polarised): 3.8 min on 32 vCPUs (AMD EPYC).", "PBEsol+U single point, 5 runs (13 atoms, spin-polarised): from 10 s (40 k-points, light settings) to 43 s (270 k-points) on 4 vCPUs (AMD EPYC), summing to 98 s.", "PBEsol+U single point (13 atoms, 320 k-points, spin-polarised): 18 s on 16 vCPUs (AMD EPYC).", "PBEsol+U search for the lowest filling of the orbitals, 2 runs (13 atoms, 30 k-points, spin-polarised, light settings): 9 to 61 s each on 4 vCPUs (AMD EPYC).", "PBEsol+U relaxation (13 atoms, 144 k-points, spin-polarised, 6 steps): 19 s on 16 vCPUs (AMD EPYC).", "PBEsol+U single point with band energies, 2 runs (13 atoms, 270 k-points, spin-polarised): 14 s (bands at 12 k-points) and 37 s (bands at 263 k-points) on 16 vCPUs (AMD EPYC).", "PBEsol+U DFPT Γ-point phonons, permittivity and Born charges with their ground state (13 atoms, 270 k-points, further k-points of its own for the field's response, spin-polarised): 3.6 min on 16 vCPUs (AMD EPYC).", "Together these used 19 vCPU-hours."]}}